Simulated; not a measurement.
{"formula": "Y3Ir2PdAl3", "space_group": "P-62m", "property": "plasma frequency and Fermi velocity", "method": {"name": "r²SCAN", "program": "The DFT code and BoltzTraP2 26.3.1", "known_error": "In our tests on 28 metals, its plasma frequencies missed the measured ones by 13% in the median and were mostly too high, most of all in the magnets Fe and FeSn, at 1.7 and 2.6 times the measured."}, "notes": ["BoltzTraP2 interpolated the bands from 252 irreducible k-points. The sums over the Fermi surface are at 300 K, without spin–orbit coupling. The plasma frequency is Drude's, unscreened. All electrons are taken to have one mean free path λ, which isn't calculated. Correlations that make electrons heavier are left out."], "structure": {"cell": {"a": 7.062, "c": 4.013}, "sites": [["Y", "3f", 0.4169, 0, 0], ["Ir", "2d", "1/3", "2/3", 0.5], ["Pd", "1a", 0, 0, 0], ["Al", "3g", 0.7543, 0, 0.5]], "relaxed_in": "r²SCAN", "starting_structure": "a calculated one from the Open Quantum Materials Database"}, "values": {"plasma_frequency_eV": 3.94, "rms_fermi_velocity_1e5_m_per_s": 4.74, "resistivity_times_mean_free_path_1e-16_ohm_m2": 16.1, "lowest_plasma_frequency_eV": 2.77, "highest_plasma_frequency_eV": 5.59, "resistivity_times_mean_free_path_along_best_axis_1e-16_ohm_m2": 7.89, "resistivity_times_mean_free_path_along_worst_axis_1e-16_ohm_m2": 33.3}, "ground_state": {"method": "r²SCAN", "program": "dft", "energy_above_hull_meV_per_atom": 48, "magnetic_order": "none"}, "notes_on_the_results": {"notes": ["The plasma frequency is 2.77 eV in the ab plane and 5.59 along c, with a root mean square of 3.94. On their own k-mesh, these sums have 0.51 states per eV and atom at the Fermi level.", "The resistivity times λ is 33.3 × 10⁻¹⁶ Ω m² in the ab plane and 7.89 along c, with a harmonic mean of 16.1."]}, "run_times": {"this_property": ["r²SCAN single point with band energies (9 atoms, 360 k-points, bands at 56 k-points): 20 s on 4 vCPUs (AMD EPYC).", "r²SCAN single point with band energies, 4 runs (9 atoms, 360 k-points): from 9 s (bands at 126 k-points) to 16 s (bands at 320 k-points) on 16 vCPUs (AMD EPYC), summing to 55 s.", "BoltzTraP2, band interpolation and Boltzmann transport, 3 runs (9 atoms, 7 bands): from 6 s (56 irreducible k-points) to 7 s (252 irreducible k-points) on 4 vCPUs (AMD EPYC), summing to 20 s.", "Together these used 17 vCPU-minutes."]}}